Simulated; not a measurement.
{"film": "amorphous In–Ga oxide (In:Ga = 3:1)", "defect": "one H in an oxygen vacancy", "series": "Single H atoms in oxygen vacancies in amorphous In–Ga oxide (In:Ga = 3:1), from site to site", "method": "Plane-wave PAW DFT in our DFT code, at the one k-point (¼, ¼, ¼) and at the film's own fixed lattice. r²SCAN found the structures, with the middle of a smooth cutoff at 330 eV in the searches and then at 540 eV. HSE06, DD-PBE0 and HISS are single points at those structures, at 510 eV. DD-PBE0 has 1/ε∞ = 0.255 of exact exchange, by the film's calculated ε∞, and HISS is a double range-separated hybrid. An even number of electrons was relaxed without spin, and then tested for a lower magnetic state in r²SCAN, but in the hybrids only at saddles with a narrow gap. \"HSE06, relaxed\" is no single point, but has each structure converged again in HSE06. At each charge DFT relaxed starting structures about the site, and for a full shell that stayed there a learned potential proposed more. The lowest form at the site was taken, which needn't be the lowest in the cell. Where hops were searched, it then settled, step by step, into any lower minimum that it reaches with its electrons kept, either over less than 0.2 eV or, if that minimum is no hop away, by a way no higher than its lowest hop. Values are for the settled form unless they say otherwise. Only forms with the H on metal were searched, and a hydroxyl beside trapped electrons may lie lower. Further electrons count as the defect's if a metal within 4.2 Å of the H has a good share of them, so their trap may be a new bond beside it. Some starts at −1 moved metals or an O by 1 to 3 Å to make room for one, and how fast such a form arises is unknown. The learned potential followed up only the first round of those starts, and only where that gave a new or lower form. A formation energy has the Fermi level at the conduction edge, counts O from ½O₂ and H from ½H₂ at rest, and has Kumagai and Oba's correction for a charge's images. A level (q/q′) is the Fermi level at which those charges tie. Levels are counted from the same method's conduction edge in the perfect cell, with its atoms at rest, so a negative one is in the gap and a positive one in the band. That edge is at Γ, from a 2×2×2 mesh. Electrons that spread over more than a quarter of the atoms are the band's, and give no value. Atoms' shares and charges, lengths and harmonic wavenumbers are r²SCAN's. A free energy adds the ideal gas and three modes for each atom that comes or goes, and no other change in the film's vibrations or edges. To see whether the glass itself had relaxed, each full shell's form was undone, with any missing O put back in the best of up to 25 holes. A form one hop away wasn't, and may include such a gain. It's the end of one of the lowest few hops, and others may end lower. In, Ga and Zn count as bonded to O within 2.65, 2.35 and 2.5 Å, and to H within 2.45, 2.2 and 2.25. A bond to O is broken or made if it passes that by 0.15 Å on both sides. Coordinates are in Å from the O, the vacant site, the H or the middle of two H.", "film's_making": "The film is modelled by 8 cubic, periodic and stoichiometric cells of 180 atoms, with no surface and no hydrogen of their own. A learned potential cooled each from a melt, at 10 K/ps from 1,900 to 700 K, at no pressure. r²SCAN relaxed the cells to zero pressure, though a cube keeps a shear stress of about 1 GPa, and aged them: it put a vacancy (neutral, and +2) or a proton at each O, or a hydride beside each metal atom, relaxed, undid that and relaxed again, and kept any form that was over 0.04 eV lower with no O–O or metal–metal bond. A wider search can still find lower ones. A sputtered or ALD film isn't made so, and its structure may differ.", "known_errors": "At 34 sites r²SCAN's search was repeated with twice the effort and another seed. Of their 60 forms, 49 kept their energy within 0.05 eV. Seven came out lower, by up to 0.4 eV (about 30% of r²SCAN's gap), and four higher, by up to 0.75. Forms in five compositions were relaxed again in cells eight times as large, in r²SCAN at the lower cutoff and with no new search. Some bare vacancies then gave their electrons to the band, and fell by 0.4 to 1.5 eV (30% of r²SCAN's gap or more), so the small cell can hold forms that a film wouldn't. They were all three neutral ones whose filled level lay within 0.3 eV of the conduction edge, three of 13 from there to 0.7, and seven of nine at +1 within 0.6, but none of 13 deeper forms. With electrons kept at the defect, 39 levels moved by 0.05 eV (root mean square; 4% of that gap), and 81 formation energies by 0.06, but 20 others, in which more than five atoms move over 0.5 Å, by 0.18 (15%). At the same structures, 16 r²SCAN levels differed in VASP by 0.04 eV, and 40 formation energies by 0.07 (root mean squares; 3 and 5% of the gap). From each method's conduction edge, 29 levels lay on average 0.57 eV higher in r²SCAN than in the RPA with G₀W₀'s edge, and 0.40 higher in HSE06 (19 and 14% of G₀W₀'s gap). DD-PBE0's and HISS's differed from the RPA's by 2 and 5% of it (root mean squares), though their gaps are 17% wider. Those tests were made before starts that rearrange the film were added at −1. With about twice the starts, that form's energy then stayed within 0.05 eV at 11 of 16 sites, fell at two, by up to 0.7 eV (about half of r²SCAN's gap), and rose at three, by up to 0.5. In cells eight times as large, 20 forms with two electrons trapped beside one H were relaxed again too. Five of the nine whose filled level lay over r²SCAN's conduction edge or within 0.3 eV of it gave them to the band, but none of 11 deeper ones. With their electrons kept, their levels moved by 0.05 eV (root mean square; 3% of r²SCAN's gap). ", "lab_check": "We found no measured thermodynamic level or formation energy of this defect in an amorphous film, so those and their trends with composition are unchecked. In crystalline ZnO, r²SCAN makes H on an O site a shallow donor, as is observed. Five of hydrogen's harmonic wavenumbers in crystalline ZnO and In₂O₃ were 5.3% from measured ones in r²SCAN (root mean square, with the stretches' anharmonicity taken out), which just misses our bar of 5%. This defect's two were 8% low and 5% high. HSE06's gap of amorphous InGaZnO₄ is 21% under measured ones, and DD-PBE0's and HISS's are 8 to 9% over.", "cell": {"atoms": "In54 Ga18 O108", "side_Å": 13.28, "film's_density_g/cm³": 6.51}, "site": "cell 6, site 169 (In3), an O that was chosen at random, apart from its cell's others", "that_O_in_the_perfect_film": {"its_metals_(and_how_many_O_each_has)": "In at 2.14 Å (5 O), In at 2.19 Å (6 O), In at 2.28 Å (6 O)", "Bader_charge_e": -1.31, "electron's_potential_energy_over_the_mean_at_O_eV": 0.22, "atoms_within_3.5_Å_xyz": "O 0.00 0.00 0.00; In -0.36 1.00 1.86; In 2.15 -0.39 0.03; In -1.37 -1.61 -0.85; In 0.25 0.82 -2.53; O 1.97 -0.30 -2.05; O 1.60 -2.32 0.98; Ga 0.06 -2.20 2.05; O -1.49 -2.46 1.10; O 0.15 -0.66 3.06; O 0.37 -2.75 -1.46; O -2.37 1.32 1.60; O -1.25 -0.74 -2.84; O 2.74 1.68 0.05; O 0.60 2.81 1.45; O -3.36 -0.45 -0.61; O -1.55 1.98 -2.38; O 1.03 2.72 -1.93"}, "cell's_gap_eV": {"r²SCAN": 1.39, "HSE06": 2.37, "DD-PBE0": 3.1, "HISS": 3.29, "HSE06, relaxed": 2.41}, "calculated_static_permittivity_in_the_correction": 15.0, "charges": [{"charge": "+1", "starting_structures": "28", "hydrogen_is": "H on metal", "hydrogen": [{"nearest_O_Å": 2.775, "its_metals": "In at 1.97 Å (5 O), In at 2.00 Å (5 O)", "Bader_charge_e": -0.5}], "from_the_chosen_site_Å": 0.71, "film's_change": {"furthest_move": "O by 0.75 Å", "move_over_0.5_Å": "1 O", "bonds_broken": "1 Ga–O", "bonds_made": "1 In–O"}, "atoms_within_3.5_Å_xyz": "H 0.00 0.00 0.00; In 1.84 -0.54 -0.44; In -0.50 0.94 1.69; O 1.19 -2.47 0.42; O -0.26 -0.95 2.60; Ga -0.37 -2.39 1.46; O 0.09 2.72 0.78; O 2.37 1.52 -0.44; O -2.57 1.03 1.08; O 1.53 -0.45 -2.52; O 2.72 -0.38 1.61; In -1.91 -2.06 -1.59; O -1.89 -2.59 0.45; In -0.12 0.65 -3.24; Ga 1.26 2.99 -0.75", "H's_wavenumbers_cm⁻¹": [1235, 800, 732], "formation_energy_eV": {"r²SCAN": 2.75, "HSE06": 2.67, "DD-PBE0": 2.99, "HISS": 3.2, "HSE06, relaxed": 2.7}, "of_which_the_images'_correction_in_r²SCAN_eV": 0.07, "to_add_for_a_free_energy_eV": {"for its O, against 0.2 bar of O₂": {"100 °C": -0.37}, "for its H, against 0.05 bar of H₂": {"100 °C": 0.29, "250 °C": 0.41}, "note": "Those two gases can't be in equilibrium together. In H₂, water sets a far lower potential for O, which wasn't calculated."}}, {"charge": "0", "starting_structures": "9, of which 8 gave electrons to the conduction band", "hydrogen_is": "H on metal", "hydrogen": [{"nearest_O_Å": 2.799, "its_metals": "In at 1.96 Å (5 O), In at 2.16 Å (5 O)", "Bader_charge_e": -0.51}], "trapped_electrons": {"of_the_highest_filled_level": "Ga with 3 O has 29% (and gains 0.51 e), Ga with 4 O has 11% (and gains 0.19 e)", "closest_of_those_metals": "Ga–Ga at 3.15 Å, against 3.10 in the perfect film"}, "from_the_chosen_site_Å": 0.67, "film's_change": {"furthest_move": "O by 2.43 Å", "move_over_0.5_Å": "4 O", "bonds_broken": "1 In–O and 2 Ga–O", "bonds_made": "4 In–O"}, "trapped_electrons'_Kohn–Sham_level_eV": {"r²SCAN": -0.19, "HSE06": -0.68, "DD-PBE0": -1.38, "HISS": -1.31}, "formation_energy_eV": {"r²SCAN": 8.08, "HSE06": 8.1, "DD-PBE0": 8.13, "HISS": 8.76}}, {"charge": "−1", "starting_structures": "110, of which 93 gave electrons to the conduction band and 6 trapped their charge elsewhere in the film", "hydrogen_is": "H on metal", "hydrogen": [{"nearest_O_Å": 2.601, "its_metals": "In at 1.83 Å (5 O), In at 2.19 Å (5 O)", "Bader_charge_e": -0.47}], "trapped_electrons": {"of_the_highest_filled_level": "In with 3 O has 21% (and gains 0.70 e), In with 5 O has 9% (and gains 0.27 e)", "closest_of_those_metals": "In–In at 2.98 Å, against 3.40 in the perfect film"}, "from_the_chosen_site_Å": 0.95, "film's_change": {"furthest_move": "O by 0.47 Å", "bonds_broken": "1 In–O", "bonds_made": "1 In–O"}, "atoms_within_3.5_Å_xyz": "H 0.00 0.00 0.00; In -0.82 -1.62 -0.28; In 0.81 0.83 -1.86; O -0.41 -0.92 -2.40; In 0.48 1.01 2.37; O 2.54 -0.22 -1.19; O -0.99 1.99 -1.74; O -2.88 -0.30 0.04; In 2.79 -0.18 0.91; O 0.94 -2.76 -0.75; O -0.86 -2.31 1.78; O -1.59 1.39 2.25; O 1.58 2.71 -1.15; In -2.77 0.94 -1.72", "H's_wavenumbers_cm⁻¹": [1345, 771, 622], "trapped_electrons'_Kohn–Sham_level_eV": {"r²SCAN": 0.36, "HSE06": 0.03, "DD-PBE0": -0.62, "HISS": -0.3}, "formation_energy_eV": {"r²SCAN": 4.99, "HSE06": 4.64, "DD-PBE0": 4.36, "HISS": 4.7}, "of_which_the_images'_correction_in_r²SCAN_eV": 0.08, "to_add_for_a_free_energy_eV": {"for its O, against 0.2 bar of O₂": {"100 °C": -0.37}, "for its H, against 0.05 bar of H₂": {"100 °C": 0.28}, "note": "Those two gases can't be in equilibrium together. In H₂, water sets a far lower potential for O, which wasn't calculated."}}], "level_(+1/−1)_from_the_conduction_edge_eV": {"r²SCAN": 1.12, "HSE06": 0.99, "DD-PBE0": 0.68, "HISS": 0.75}, "stable_charge_at_the_conduction_edge,_before_any_hop": {"r²SCAN": "+1", "HSE06": "+1", "DD-PBE0": "+1", "HISS": "+1"}, "those_methods_agree_on_it": true, "formation_energy_of_this_site's_vacancy_with_no_H,_before_any_settling_elsewhere,_by_charge_eV": {"+2": {"r²SCAN": 2.91, "HSE06": 2.95, "DD-PBE0": 3.61, "HISS": 3.95, "HSE06, relaxed": 3.01}, "0": {"r²SCAN": 3.58, "HSE06": 3.26, "DD-PBE0": 3.29, "HISS": 3.64, "HSE06, relaxed": 3.26}}, "energy_of_filling_it_from_H₂,_for_each_H,_with_electrons_at_the_conduction_edge_eV": {"from charge 0 to +1": {"r²SCAN": -0.83, "HSE06": -0.6, "DD-PBE0": -0.3, "HISS": -0.44, "HSE06, relaxed": -0.56}, "from charge +2 to +1": {"r²SCAN": -0.17, "HSE06": -0.29, "DD-PBE0": -0.62, "HISS": -0.75, "HSE06, relaxed": -0.31}}, "repeats": [{"method": "r²SCAN in VASP 6.6.1, with its usual PAW potentials (In_d, Ga_d, Zn, O and H), at 600 eV and at the same k-point and structures. Where a filled level lies within 0.5 eV of the conduction edge, the lower of a singlet and a triplet is taken. A charged cell's PBEsol start warns of BRMIX, as it begins from neutral atoms. The gases, the alignment, the gap and the edge are VASP's own, the last two from a run at Γ alone.", "cell's_gap_eV": 1.36, "formation_energy_by_charge_eV": {"+1": 2.86, "−1": 5.05}, "level_(+1/−1)_from_the_conduction_edge_eV": 1.1}], "notes": ["At charge 0, in r²SCAN and relaxed HSE06, the highest filled level lies over the conduction edge or within 0.6 eV of it, so in a larger cell the band may take its electrons.", "At charge 0, relaxing in HSE06 led to another structure, with a move of 0.7 Å, so that has no value.", "At charge 0, the form given is a separate and much higher structure, and not the lowest charge's form with one electron fewer, so no level is taken from it.", "At charge −1, in r²SCAN and HSE06, the highest filled level lies over the conduction edge or within 0.3 eV of it, so in a larger cell the band may take its electrons.", "At charge −1, relaxing in HSE06 led to another structure, with a move of 1.1 Å, so that has no value."], "note_on_the_runs": "A run of rough relaxations has up to four, with the time of all and the steps of the longest.", "run_times": ["rough r²SCAN relaxations of a search, in our DFT code, 15 runs (180 atoms): 71 to 492 s each on 8 vCPUs (AMD EPYC, Intel Xeon).", "relaxations with a learned potential, and not DFT (180 atoms): 6 s on one shared H100.", "rough r²SCAN relaxations of a search, in our DFT code, 37 runs (180 atoms): 86 to 2,493 s each on 4 vCPUs (AMD EPYC, AMD EPYC 9755, Intel Xeon).", "r²SCAN relaxation and single point, in our DFT code, 5 runs (180 atoms): 277 to 612 s each on 8 vCPUs (AMD EPYC, AMD EPYC 9755).", "single points in HSE06, DD-PBE0, HISS, with the search for lower states, in our DFT code, 3 runs (180 atoms): 45 to 95 s each on one H100.", "HSE06 relaxation and single point, in our DFT code, 3 runs (180 atoms): 29 to 50 s each on one H100.", "single points in HSE06, DD-PBE0, HISS, with the search for lower states, in our DFT code, 2 runs (180 atoms): 37 to 61 s each on one H200.", "HSE06 relaxation and single point, in our DFT code, 2 runs (180 atoms): 20 to 28 s each on one H200.", "r²SCAN force constants by finite differences, in our DFT code, 3 runs (180 atoms): 293 to 371 s each on 8 vCPUs (AMD EPYC, AMD EPYC 9755).", "the molecule O₂ in each method, in our DFT code (2 atoms): 43 s on one H200.", "the molecule H₂ in each method, in our DFT code (2 atoms): 44 s on one H200.", "single points in r²SCAN, HSE06, DD-PBE0, HISS, with the search for lower states, in our DFT code (180 atoms): 144 s on one H200.", "single points in HSE06, with the search for lower states, in our DFT code (180 atoms): 40 s on one H200."]}